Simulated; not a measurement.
{"formula": "Zr2Ni9Cu", "space_group": "P4/mmm", "property": "plasma frequency and Fermi velocity", "method": {"name": "r²SCAN", "program": "The DFT code and BoltzTraP2 26.3.1", "known_error": "In our tests on 28 metals, its plasma frequencies missed the measured ones by 13% in the median and were mostly too high, most of all in the magnets Fe and FeSn, at 1.7 and 2.6 times the measured."}, "notes": ["BoltzTraP2 interpolated the bands from 889 irreducible k-points. The sums over the Fermi surface are at 300 K, without spin–orbit coupling. The plasma frequency is Drude's, unscreened. All electrons are taken to have one mean free path λ, which isn't calculated. Correlations that make electrons heavier are left out.", "These are the figures of the magnetic order that is given, and can change much with that order.", "The remaining notes are on the crystal's structure and ground state.", "r²SCAN can give a metal moments that are too large, or that the real one lacks, and can choose the wrong order."], "structure": {"cell": {"a": 3.681, "c": 10.744}, "sites": [["Zr", "2g", 0, 0, 0.3235], ["Ni", "1c", 0.5, 0.5, 0], ["Ni", "2e", 0, 0.5, 0.5], ["Ni", "2h", 0.5, 0.5, 0.3283], ["Ni", "4i", 0, 0.5, 0.1522], ["Cu", "1a", 0, 0, 0]], "relaxed_in": "r²SCAN", "starting_structure": "a calculated one from the Alexandria database"}, "values": {"plasma_frequency_eV": 3.04, "rms_fermi_velocity_1e5_m_per_s": 2.9, "resistivity_times_mean_free_path_1e-16_ohm_m2": 17.4, "lowest_plasma_frequency_eV": 2.07, "highest_plasma_frequency_eV": 3.42, "resistivity_times_mean_free_path_along_best_axis_1e-16_ohm_m2": 13.5, "resistivity_times_mean_free_path_along_worst_axis_1e-16_ohm_m2": 41.4, "spin_polarisation_of_current_percent": 3}, "ground_state": {"method": "r²SCAN", "program": "dft", "energy_above_hull_meV_per_atom": 83, "magnetic_order": "ferromagnetic"}, "notes_on_the_results": {"notes": ["The plasma frequency is 3.42 eV in the ab plane and 2.07 along c, with a root mean square of 3.04.", "The resistivity times λ is 13.5 × 10⁻¹⁶ Ω m² in the ab plane and 41.4 along c, with a harmonic mean of 17.4.", "The mean plasma frequency is 2.18 eV for the majority spin and 2.11 eV for the minority spin, which add in squares. In these sums the two spins have 0.13 and 0.38 states per eV and atom, with root-mean-square velocities of 4.11 and 2.34 × 10⁵ m/s. With one relaxation time, the current's spin polarisation is 3%, in favour of the majority spin."]}, "run_times": {"this_property": ["r²SCAN single point with band energies, 9 runs (12 atoms, 784 k-points, spin-polarised): from 12 s (bands at 60 k-points) to 74 s (bands at 320 k-points) on 16 vCPUs, summing to 6.4 min.", "BoltzTraP2, band interpolation and Boltzmann transport, 4 runs (12 atoms): from 8 s (19 bands, 60 irreducible k-points) to 14 s (20 bands, 889 irreducible k-points) on 4 vCPUs (Intel Xeon), summing to 38 s.", "Together these used 1.7 vCPU-hours."]}}